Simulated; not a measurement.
{"formula": "BSe2", "space_group": "P2_1/c", "property": "refractive index and optical absorption", "method": {"name": "r²SCAN+rVV10 by independent particles, moved to HSE06's gap, without excitons, local fields, phonons or spin–orbit coupling", "program": "dft", "known_error": "In our tests on 54 crystals with direct gaps over 1.2 eV, it missed the refractive index measured below the gap by 3% on average, while Abbe numbers were about a quarter too high, and absorption near the edge was often only half the measured."}, "notes": ["Local fields would lower the index and the absorption most for light polarised perpendicular to its chains.", "The onsets share the error of HSE06's gap. In our tests on 150 semiconductors to which it gave 1 to 4 eV, HSE06 missed the measured gap by 0.3 eV on average, and was up to about 1 eV too narrow in ionic ones.", "Coordinates of k are in the reciprocal axes of the conventional cell.", "The remaining notes are on the crystal's structure and ground state.", "The gap in r²SCAN+rVV10 is typically 20 to 30% too narrow, by our tests."], "values": {"refractive_index_at_long_wavelengths": 2.33, "electronic_permittivity": 5.42, "refractive_index_at_589_nm": 2.48, "refractive_index_at_589_nm_by_polarisation": {"nearly perpendicular to the ab plane": 1.91, "at 7° from a": 2.6, "along b": 2.85}, "birefringence_at_long_wavelengths": 0.785, "birefringence_at_589_nm": 0.943, "abbe_number": null, "onset_of_direct_absorption_at_1_per_μm_eV": 3.05, "onset_above_band_gap_eV": 0.43, "onset_of_direct_absorption_at_10_per_μm_eV": 3.22, "direct_absorption_at_589_nm_per_μm": 0, "efficiency_of_an_ideal_solar_cell_0.5_μm_thick_by_direct_absorption_percent": 5.5}, "structure": {"cell": {"a": 7.234, "b": 11.209, "c": 8.024, "beta": 118.05}, "sites": [["B", "4e", 0.0156, 0.1319, 0.251], ["B", "4e", 0.1819, 0.6343, 0.767], ["Se", "4e", 0.0778, 0.1981, 0.7592], ["Se", "4e", 0.2487, 0.5763, 0.2766], ["Se", "4e", 0.251, 0.0348, 0.2758], ["Se", "4e", 0.4047, 0.7371, 0.7879]], "relaxed_in": "r²SCAN+rVV10", "starting_structure": "a calculated one from the Materials Project"}, "ground_state": {"method": "r²SCAN+rVV10", "program": "dft", "energy_above_hull_meV_per_atom": 0, "magnetic_order": "none"}, "notes_on_the_results": {"notes": ["Every transition is moved up by 0.67 eV, which makes the least direct gap 2.67 eV, as in HSE06. The band gap in HSE06 is 2.61 eV, and without phonons nothing is absorbed between the two.", "The transition across r²SCAN+rVV10's least direct gap, at a point near k = (0.27, 0, −0.05), is weak: its Kane energy 2|p|²/m is 0.03 eV, as a mean over polarisations. That is summed over the 2 transitions within about 0.03 eV of the lowest. The first transition at that point whose mean Kane energy is 1 eV or more lies 1.47 eV higher.", "Direct absorption that is under 1 per μm, but can still matter in a thick piece, begins at the least direct gap of 2.67 eV.", "Some polarisation reaches 1 per μm at 2.99 eV, and at 3.11 eV all of them do, a spread of 0.12 eV. The first polarisation lies along b and the last at 17° from c, 90° apart.", "Up to 10 eV, the mean ε₂, smoothed by 0.1 eV, has 5 peaks, of which the lowest in energy and the most prominent are 5.0 at 3.8 eV, 6.0 at 4.9 eV, 5.5 at 6.7 eV and 7.4 at 9.3 eV.", "The mean index rises by 0.1533 from 656 to 486 nm, for an Abbe number of 9.7, which doesn't count, since the crystal absorbs at or near those wavelengths.", "Sunlight (AM1.5G) offers 4.9 mA/cm² above the band gap of 2.61 eV, of which a film 500 nm thick on a mirror, with no reflection at its front, absorbs 2.6 by direct transitions. With only the radiative loss of a perfect absorber with that gap, a film's efficiency would be 5.5%."]}, "run_times": {"this_property": ["HSE06 single point with band energies (24 atoms, 18 k-points, bands at 7 k-points): 47 s on 32 vCPUs (AMD EPYC).", "r²SCAN+rVV10 single point with independent-particle optics (24 atoms, 32 k-points, 246 bands, k·p interpolation between the k-points): 46 s on 16 vCPUs (AMD EPYC).", "r²SCAN+rVV10 single point with independent-particle optics (24 atoms, 32 k-points, 1 k-point for the optics, 41 empty bands): 39 s on 16 vCPUs (AMD EPYC).", "Together these used 48 vCPU-minutes."]}}